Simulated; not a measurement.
{"formula": "Rb2Zn3(SeO3)4", "space_group": "P2_1/c", "property": "relaxed structure and ground state", "method": {"name": "PBE0", "program": "dft", "in_general": "The crystal is relaxed with density functional theory in a plane-wave PAW code, using PBE0, a hybrid functional with a quarter of exact exchange, with spin. DFT starts from a learned potential's guess (PET-MAD or PET-OMat) where that lies near the starting structure, and from the starting structure too where the guess goes far. A few collinear magnetic orders are tried wherever a moment survives, and the relaxation keeps the starting symmetry unless such an order lowers it. All this is at 0 K, for perfectly ordered crystals, without zero-point energy, spin–orbit coupling, a Hubbard U or long-range dispersion forces. Here r²SCAN relaxes each crystal first and searches its magnetic orders. PBE0 then relaxes it again on a coarser k-mesh, and its energy is corrected to the usual mesh by the change that r²SCAN shows between the two. In HSE06, where we tested it, that leaves an error of about 2 meV per atom in an insulator, and up to 20 in a metal. Where both functionals give a crystal no moments and a gap of over 0.15 eV, and r²SCAN shows that the coarser mesh displaces its structure, that is corrected in the same way."}, "structure": {"cell": {"a": 14.174, "b": 7.25, "c": 15.056, "beta": 95.13}, "sites": [["Rb", "4e", 0.0048, 0.1174, 0.336], ["Rb", "4e", 0.4949, 0.6622, 0.1702], ["Zn", "4e", 0.103, 0.1598, 0.0746], ["Zn", "4e", 0.2579, 0.1038, 0.773], ["Zn", "4e", 0.3878, 0.1183, 0.0804], ["Se", "4e", 0.1185, 0.6002, 0.4042], ["Se", "4e", 0.2465, 0.5446, 0.7242], ["Se", "4e", 0.255, 0.0153, 0.5603], ["Se", "4e", 0.3828, 0.6636, 0.4074], ["O", "4e", 0.0174, 0.7165, 0.3733], ["O", "4e", 0.0766, 0.0941, 0.9479], ["O", "4e", 0.1441, 0.0827, 0.5776], ["O", "4e", 0.1446, 0.5301, 0.3023], ["O", "4e", 0.1771, 0.5458, 0.6271], ["O", "4e", 0.2087, 0.1453, 0.2754], ["O", "4e", 0.3026, 0.2065, 0.5194], ["O", "4e", 0.3079, 0.4976, 0.1656], ["O", "4e", 0.3549, 0.0201, 0.1966], ["O", "4e", 0.37, 0.0453, 0.8575], ["O", "4e", 0.4056, 0.6127, 0.5163], ["O", "4e", 0.4894, 0.736, 0.3787]], "relaxed_in": "PBE0", "starting_structure": "a measured one from the Crystallography Open Database", "before_relaxation": {"space_group": "P2_1/c", "cell": {"a": 14.063, "b": 7.103, "c": 14.608, "beta": 94.31}, "sites": [["Rb", "4e", 0.0001, 0.1315, 0.339], ["Rb", "4e", 0.4964, 0.6597, 0.1673], ["Zn", "4e", 0.1052, 0.1591, 0.0758], ["Zn", "4e", 0.2582, 0.101, 0.7702], ["Zn", "4e", 0.3867, 0.1257, 0.0782], ["Se", "4e", 0.1187, 0.6181, 0.4045], ["Se", "4e", 0.2446, 0.5437, 0.7274], ["Se", "4e", 0.2556, 0.0068, 0.552], ["Se", "4e", 0.383, 0.6713, 0.4061], ["O", "4e", 0.016, 0.7262, 0.3717], ["O", "4e", 0.0794, 0.0836, 0.9475], ["O", "4e", 0.145, 0.0764, 0.5702], ["O", "4e", 0.1504, 0.5539, 0.3008], ["O", "4e", 0.1774, 0.5582, 0.6274], ["O", "4e", 0.2006, 0.15, 0.2735], ["O", "4e", 0.3058, 0.1983, 0.5095], ["O", "4e", 0.308, 0.5044, 0.1594], ["O", "4e", 0.3518, 0.0324, 0.1998], ["O", "4e", 0.3717, 0.0399, 0.8534], ["O", "4e", 0.4045, 0.6162, 0.5178], ["O", "4e", 0.4908, 0.7456, 0.3788]]}}, "values": {"volume_Å3_per_atom": 18.35, "density_g_per_cm3": 3.77, "formation_energy_eV_per_atom": -1.266, "band_gap_eV": 6.43, "least_direct_gap_eV": 6.49, "magnetic_order": "none"}, "measured": ["The calculation began from the structure of COD 1560652 (Lü et al., Journal of Solid State Chemistry, 2016, doi:10.1016/j.jssc.2016.09.031)."], "notes_on_the_results": {"notes": ["Relaxed Rb₂Zn₃(SeO₃)₄: space group P2_1/c, 84 atoms in the primitive cell, 18.35 Å³ per atom, 3.77 g/cm³", "Neighbours: Rb1 has 8 O (6 at 2.82 to 3.22 and 2 at 3.63 to 3.65 Å) [1 more O at 3.99 Å]. Rb2 has 7 O at 2.90 to 3.31 Å [1 more O at 3.77 Å]. Zn1, Zn2 and Zn3 have 4 O at 1.93 to 1.99 Å [ZnO₄ tetrahedron, angles 93 to 125°]. Se1, Se2, Se3 and Se4 have 3 O at 1.68 to 1.69 Å [SeO₃ trigonal pyramid]. O1, O9 and O12 have 1 Se at 1.69 Å, 1 Zn at 1.98 to 1.99 Å (Se–O–Zn 122 to 127°) and 2 Rb at 2.96 to 3.31 Å. O2, O3, O4, O6, O8, O10 and O11 have 1 Se at 1.68 to 1.69 Å, 1 Zn at 1.95 to 1.99 Å (Se–O–Zn 121 to 130°) and 1 Rb at 2.82 to 3.11 Å. O5 has 1 Se at 1.69 Å, 1 Zn at 1.95 Å (Se–O–Zn 127°) and 1 Rb at 3.63 Å. O7 has 1 Se at 1.68 Å and 1 Zn at 1.93 Å (Se–O–Zn 129°). The shortest Rb–Zn distance is 3.83 Å, Rb–Se 3.87 Å and Zn–Zn 3.94 Å.", "DFT ends in this structure both from the starting structure and from a learned potential's guess. Those two relaxations were in r²SCAN, from whose result PBE0 went on.", "Formation energy: −1.266 eV per atom, from bcc Rb (space group Im-3m), hcp Zn (space group P6_3/mmc), trigonal Se (space group P3_121) and O₂ molecules.", "Magnetism: no moments.", "r²SCAN had relaxed the crystal to 17.61 Å³ per atom.", "Band gap (PBE0): 6.43 eV, indirect, from Γ to a point near k = (0.44, 0.33, 0.04). The least direct gap is 6.49 eV, at a point near k = (0.16, 0, −0.02). On this structure r²SCAN's gap is 4.64 eV, and its least direct gap is 4.69 eV. Here k is in the reciprocal axes of the conventional cell."]}, "run_times": {"this_calculation": ["The learned potential PET-MAD, first guess at the structure, which DFT may not use (84 atoms): 20 s on 4 vCPUs (Intel Xeon).", "r²SCAN single point, 5 runs (84 atoms): from 17 s (4 k-points) to 77 s (36 k-points) on 16 vCPUs, summing to 4.3 min.", "r²SCAN relaxation, 2 runs (84 atoms): 27 s (4 k-points, 7 steps) and 73 s (8 k-points, 8 steps) on 16 vCPUs (AMD EPYC).", "PBE0 relaxation (84 atoms, 4 k-points, 9 steps): 6.4 min on 32 vCPUs (AMD EPYC).", "r²SCAN single point with band energies, 3 runs (84 atoms, 8 k-points): from 90 s (bands at 36 k-points) to 1.7 min (bands at 39 k-points) on 16 vCPUs (Intel Xeon), summing to 4.9 min.", "PBE0 single point with band energies (84 atoms, 4 k-points, bands at 3 k-points): 2.6 min on 32 vCPUs (AMD EPYC).", "Together these used 7.7 vCPU-hours."]}}